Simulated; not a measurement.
{"material": "amorphous SiO₂/largely crystalline HfO₂ with an oxide layer of Li, at 10.9×10¹⁴ cations/cm²", "family": "thinner and thicker dipole layers between amorphous silica and largely crystalline hafnia", "design": {"dopant": "Li", "codopant": null, "share": 50, "cations": 12}, "added_cations_1e14_per_cm2": {"Li": 10.88}, "method": "Learned potentials made this structure. NEP89 quenched the two films, and PET-MAD relaxed them, and then, with every mass set to 25 u, melted the middle of the stack at 5000 K, held it at 3200 K for 4.5 ps, cooled it to 1400 K in 9 ps and then to 100 K, and relaxed it. r²SCAN at 500 eV (PAW, Γ point, dipole correction) then relaxed it for up to 12 steps, towards 0.12 eV/Å. Atoms tagged 0 stayed where the potentials put them, and those tagged 2 moved as one body. The undoped stacks' and crystalline oxides' values were calculated beforehand in the DFT code, with the same PAW files. A threshold shift is the vacuum step of a blank, which is the same stack with a layer of HfO₂, less this stack's. The blank's layer has as many cations as this one. What HSE06 adds to the blank is taken from a blank with eight. No cell was tested for whether bonds still join the silica to the hafnia.", "check_against_measurements": "At this dose the method failed its check. With La, Al and Y, mean shifts from the blank were 0.37 V off, where predicting no shift gives 0.29, though the three came out in the measured order. From the stack with no layer, which wasn't the check's zero, they were 0.20 V off. The measured values were interpolated or scaled from other doses, and the other elements and quantities are unchecked at this one. No measured shift was compared for Li.", "limits": "There is no silicon channel, gate metal or fixed charge, and the layer was put at the interface by hand. The potentials have no explicit long-range electrostatics. PET-MAD's energies favour large dipoles more than r²SCAN's do, so it probably exaggerates differences between layers. The slab's free faces can set its gap. The melt's height is fixed by an assumed volume for each oxide, which the added thickness mostly repeats.", "note": "This is one small glass. Its step scatters from glass to glass by 0.6 to 1.2 V, depending on the layer, so only the mean of many is a prediction. A state's shares are as the DFT code divides it among the atoms, and another division would give other shares.", "zero_of_the_shifts": "The blank only adds HfO₂ to HfO₂, which should shift nothing, yet its vacuum step lies 0.41 ± 0.05 V from that of the stack with no layer, for an unknown cause. So the zero of these shifts is unsure by about that much, and those from the blank were mostly more negative than the measured ones.", "threshold_shift_of_all_cells_V": {"mean": -1.073, "standard_error": 0.085, "cells": 125, "mean_from_the_stack_with_no_layer": -0.671}, "r2SCAN": {"vacuum_step_hafnia_less_silica_eV": 0.187, "slab_gap_eV": 3.91, "highest_filled_state_shares": {"O": 0.94, "Si": 0.0, "Hf": 0.05, "Li": 0.01}, "lowest_empty_state_shares": {"O": 0.67, "Si": 0.27, "Hf": 0.0, "Li": 0.06}, "threshold_shift_V": -1.737, "largest_force_left_eV_per_angstrom": 0.072, "dopants": {"Li": {"effective_coordination_number": 2.84, "oxygen_bond_angstrom": 1.936, "share_of_its_oxygens_on_Si": 0.48, "share_of_its_oxygens_on_Hf": 0.67}}, "Si_O_Si_bridges": 43, "oxygens_on_one_Si": 11, "O_O_bonds": 0}, "structure_from_the_learned_potentials": {"cell_angstrom": [10.5, 10.5, 28.0], "elements": "O Si Si O O O Si O O O O Si O Si Si O Si Si O O O Si Si O O O O O O O O O Si O O O Si Si O O O Si O O O O Si O Si O Si O O O O Si O O Si Si O O Si Si O O Si O Si O O O Hf O O Hf O O Hf O O O Hf Hf Hf O O Hf O O Hf O O Hf O O O Hf O O O O O O Hf Hf O O O O O O O O O O O Hf Hf O O O O O O Hf Hf O O Hf O O Hf Hf Hf O O O O Hf O Hf Hf Hf Li O Li Li Li Li Li O O O O Li Li Li Li Li O Li", "tags": "110111100111101011111011101101111001010000000011000001100111110010010000122122112221122122111222111111122111211212221221112122122211222221111221111111111111111111", "positions_angstrom": [[1.355, 2.441, 9.732], [1.761, 7.909, 9.423], [0.545, 3.571, 8.959], [10.134, 1.854, 11.665], [0.041, 4.71, 10.122], [4.825, 3.854, 12.058], [2.358, 5.046, 15.527], [4.433, 6.752, 5.372], [5.133, 9.379, 5.868], [9.571, 9.075, 13.102], [4.88, 5.574, 9.605], [10.092, 6.222, 10.646], [0.149, 2.498, 15.407], [8.955, 9.348, 7.009], [5.306, 10.106, 12.263], [5.259, 4.156, 5.428], [0.091, 7.821, 13.241], [9.745, 0.241, 12.526], [3.685, 9.922, 12.58], [7.555, 1.186, 9.613], [7.286, 3.055, 12.472], [8.358, 6.497, 8.262], [2.37, 9.462, 11.739], [2.282, 2.414, 12.239], [2.127, 4.103, 14.244], [4.256, 7.725, 7.809], [8.66, 6.49, 9.877], [0.601, 0.498, 13.476], [6.817, 6.023, 8.186], [5.757, 0.907, 13.195], [0.134, 7.396, 14.78], [8.357, 0.752, 13.242], [6.22, 0.164, 9.455], [9.848, 2.943, 7.985], [9.446, 10.3, 8.223], [6.109, 8.773, 12.403], [4.066, 5.213, 5.806], [1.198, 1.766, 11.22], [5.896, 3.523, 7.838], [5.955, 1.586, 5.913], [10.474, 4.151, 5.695], [6.244, 3.152, 6.292], [1.408, 8.662, 8.046], [2.59, 8.597, 5.805], [10.284, 9.016, 6.083], [8.441, 7.936, 7.582], [6.327, 4.352, 11.884], [9.412, 10.155, 10.948], [6.064, 0.06, 6.526], [7.864, 3.404, 6.106], [1.165, 8.214, 6.512], [2.559, 4.74, 5.358], [1.379, 4.453, 7.862], [7.234, 9.356, 9.555], [1.602, 0.196, 11.05], [1.242, 4.994, 6.31], [0.971, 6.608, 6.341], [2.441, 6.457, 9.265], [7.144, 1.799, 13.539], [8.594, 10.348, 9.622], [5.237, 0.301, 10.726], [6.859, 4.132, 10.236], [9.262, 3.897, 6.77], [3.867, 6.323, 8.599], [2.806, 8.661, 10.396], [5.434, 0.229, 8.026], [4.122, 8.143, 6.211], [0.378, 7.536, 10.113], [6.134, 4.733, 8.9], [9.126, 5.378, 7.412], [7.634, 10.082, 6.369], [3.843, 5.244, 7.405], [3.886, 2.341, 17.229], [5.447, 7.621, 20.825], [5.446, 10.344, 20.631], [10.405, 2.296, 17.404], [8.946, 7.621, 20.823], [7.198, 5.135, 22.586], [1.648, 2.052, 14.285], [8.814, 3.514, 16.975], [8.949, 10.344, 20.632], [0.196, 2.694, 22.636], [8.946, 3.842, 22.213], [8.861, 4.931, 18.523], [7.148, 2.308, 17.216], [3.696, 5.135, 22.586], [8.944, 2.37, 20.823], [3.77, 7.49, 16.887], [3.696, 7.943, 22.638], [7.196, 2.693, 22.642], [8.82, 10.194, 18.512], [1.886, 2.522, 17.741], [7.045, 9.057, 18.372], [8.948, 9.091, 22.215], [0.197, 7.943, 22.638], [0.197, 10.386, 22.589], [1.599, 8.389, 12.722], [2.031, 4.574, 18.52], [4.145, 8.85, 15.535], [5.579, 6.463, 17.008], [7.15, 3.765, 18.773], [8.813, 0.925, 16.967], [9.371, 8.648, 17.367], [0.195, 5.136, 22.586], [1.947, 3.841, 22.213], [7.365, 7.507, 17.105], [3.519, 6.192, 18.81], [5.51, 0.874, 16.894], [7.196, 10.384, 22.589], [5.546, 3.493, 16.939], [7.142, 8.414, 15.378], [8.948, 5.095, 20.629], [3.844, 3.659, 18.943], [1.947, 10.344, 20.632], [5.447, 5.095, 20.63], [5.447, 2.37, 20.826], [7.195, 1.052, 18.982], [5.447, 3.842, 22.213], [7.196, 6.506, 21.113], [1.105, 5.303, 16.59], [8.813, 6.135, 16.847], [0.19, 6.364, 18.879], [1.947, 2.369, 20.824], [0.061, 0.84, 18.92], [3.697, 2.694, 22.639], [3.696, 1.255, 21.114], [5.422, 4.93, 18.471], [7.197, 7.943, 22.64], [1.946, 5.095, 20.63], [1.947, 9.091, 22.214], [0.066, 3.775, 18.818], [3.806, 1.054, 18.924], [0.196, 6.505, 21.112], [5.447, 9.091, 22.215], [0.195, 1.255, 21.113], [1.946, 7.621, 20.822], [3.696, 10.385, 22.59], [2.971, 1.376, 15.558], [7.235, 6.298, 18.999], [0.188, 7.181, 16.876], [1.838, 8.241, 17.202], [7.196, 1.255, 21.115], [3.696, 6.506, 21.112], [5.386, 10.248, 18.581], [1.947, 1.02, 18.969], [7.266, 2.332, 15.029], [6.864, 7.374, 11.29], [8.635, 9.367, 14.814], [3.13, 4.225, 12.624], [6.622, 7.451, 13.755], [8.274, 2.674, 10.79], [10.135, 6.518, 12.254], [3.012, 6.464, 15.155], [3.288, 4.348, 16.646], [6.728, 5.808, 12.382], [4.272, 2.143, 11.923], [3.243, 7.996, 14.119], [2.304, 8.621, 19.081], [2.848, 10.031, 16.022], [8.976, 3.376, 15.112], [4.112, 8.818, 18.38], [5.723, 9.78, 15.428]]}, "structure_after_r2SCAN": {"cell_angstrom": [10.5, 10.5, 28.0], "elements": "O Si Si O O O Si O O O O Si O Si Si O Si Si O O O Si Si O O O O O O O O O Si O O O Si Si O O O Si O O O O Si O Si O Si O O O O Si O O Si Si O O Si Si O O Si O Si O O O Hf O O Hf O O Hf O O O Hf Hf Hf O O Hf O O Hf O O Hf O O O Hf O O O O O O Hf Hf O O O O O O O O O O O Hf Hf O O O O O O Hf Hf O O Hf O O Hf Hf Hf O O O O Hf O Hf Hf Hf Li O Li Li Li Li Li O O O O Li Li Li Li Li O Li", "tags": "110111100111101011111011101101111001010000000011000001100111110010010000122122112221122122111222111111122111211212221221112122122211222221111221111111111111111111", "positions_angstrom": [[1.348, 2.404, 9.664], [1.733, 7.87, 9.407], [0.545, 3.571, 8.959], [10.025, 1.783, 11.511], [0.033, 4.681, 10.116], [4.702, 3.75, 11.934], [2.083, 4.972, 15.335], [4.433, 6.752, 5.372], [5.133, 9.379, 5.868], [9.404, 9.009, 13.081], [4.888, 5.591, 9.602], [10.054, 6.183, 10.618], [-0.146, 2.397, 15.195], [8.955, 9.348, 7.009], [5.156, 10.01, 12.191], [5.259, 4.156, 5.428], [-0.05, 7.776, 13.189], [9.613, 0.135, 12.457], [3.54, 9.91, 12.533], [7.523, 1.146, 9.634], [7.156, 2.959, 12.382], [8.358, 6.497, 8.262], [2.239, 9.429, 11.696], [2.18, 2.307, 12.14], [1.814, 4.073, 14.021], [4.256, 7.725, 7.809], [8.622, 6.445, 9.87], [0.501, 0.402, 13.307], [6.817, 6.023, 8.186], [5.635, 0.79, 13.122], [-0.016, 7.309, 14.695], [8.225, 0.69, 13.115], [6.187, 0.128, 9.457], [9.848, 2.943, 7.985], [9.446, 10.3, 8.223], [5.901, 8.639, 12.264], [4.066, 5.213, 5.806], [1.101, 1.675, 11.115], [5.896, 3.523, 7.838], [5.955, 1.586, 5.913], [10.474, 4.151, 5.695], [6.244, 3.152, 6.292], [1.408, 8.662, 8.046], [2.59, 8.597, 5.805], [10.284, 9.016, 6.083], [8.441, 7.936, 7.582], [6.207, 4.261, 11.834], [9.373, 10.017, 10.9], [6.064, 0.06, 6.526], [7.864, 3.404, 6.106], [1.165, 8.214, 6.512], [2.559, 4.74, 5.358], [1.379, 4.453, 7.862], [7.197, 9.321, 9.5], [1.516, 0.118, 10.889], [1.242, 4.994, 6.31], [0.971, 6.608, 6.341], [2.424, 6.429, 9.222], [6.998, 1.702, 13.434], [8.554, 10.309, 9.597], [5.146, 0.24, 10.671], [6.833, 4.099, 10.215], [9.262, 3.897, 6.77], [3.867, 6.323, 8.599], [2.765, 8.58, 10.413], [5.434, 0.229, 8.026], [4.122, 8.143, 6.211], [0.33, 7.477, 10.037], [6.134, 4.733, 8.9], [9.126, 5.378, 7.412], [7.634, 10.082, 6.369], [3.843, 5.244, 7.405], [3.614, 2.216, 17.022], [5.14, 7.493, 20.607], [5.139, 10.216, 20.414], [10.116, 2.182, 17.204], [8.64, 7.492, 20.606], [6.892, 5.006, 22.368], [1.418, 2.025, 14.146], [8.536, 3.412, 16.794], [8.642, 10.216, 20.414], [-0.111, 2.566, 22.418], [8.64, 3.714, 21.995], [8.577, 4.822, 18.318], [6.869, 2.204, 17.042], [3.389, 5.007, 22.369], [8.638, 2.242, 20.606], [3.487, 7.392, 16.739], [3.389, 7.815, 22.42], [6.89, 2.565, 22.424], [8.518, 10.088, 18.302], [1.594, 2.394, 17.52], [6.755, 8.949, 18.154], [8.641, 8.963, 21.997], [-0.109, 7.815, 22.42], [-0.109, 10.257, 22.371], [1.447, 8.356, 12.659], [1.753, 4.431, 18.32], [3.875, 8.771, 15.402], [5.288, 6.354, 16.798], [6.864, 3.648, 18.582], [8.523, 0.804, 16.747], [9.084, 8.563, 17.143], [-0.111, 5.007, 22.369], [1.641, 3.713, 21.995], [7.076, 7.389, 16.914], [3.208, 6.052, 18.571], [5.242, 0.756, 16.676], [6.89, 10.256, 22.371], [5.269, 3.382, 16.737], [6.86, 8.338, 15.21], [8.642, 4.966, 20.411], [3.563, 3.53, 18.72], [1.641, 10.215, 20.414], [5.141, 4.967, 20.412], [5.141, 2.242, 20.608], [6.899, 0.936, 18.771], [5.141, 3.713, 21.995], [6.89, 6.378, 20.895], [0.853, 5.223, 16.422], [8.546, 6.039, 16.643], [-0.134, 6.264, 18.696], [1.641, 2.241, 20.606], [-0.238, 0.726, 18.704], [3.39, 2.566, 22.421], [3.39, 1.126, 20.897], [5.138, 4.81, 18.254], [6.891, 7.814, 22.422], [1.639, 4.966, 20.412], [1.64, 8.962, 21.996], [-0.215, 3.665, 18.61], [3.5, 0.918, 18.694], [-0.111, 6.377, 20.894], [5.141, 8.963, 21.997], [-0.111, 1.127, 20.896], [1.64, 7.493, 20.604], [3.39, 10.257, 22.372], [2.705, 1.259, 15.367], [6.938, 6.182, 18.777], [-0.076, 7.096, 16.768], [1.56, 8.184, 17.063], [6.889, 1.127, 20.897], [3.39, 6.378, 20.894], [5.095, 10.131, 18.373], [1.641, 0.909, 18.751], [7.056, 2.273, 14.897], [6.695, 7.233, 11.249], [8.417, 9.286, 14.808], [2.985, 4.127, 12.503], [6.366, 7.324, 13.668], [8.249, 2.632, 10.797], [10.053, 6.47, 12.207], [2.766, 6.376, 14.976], [3.006, 4.178, 16.387], [6.585, 5.708, 12.365], [4.13, 2.035, 11.868], [3.034, 7.899, 13.992], [2.029, 8.583, 18.92], [2.5, 9.9, 15.828], [8.719, 3.389, 14.963], [3.86, 8.665, 18.252], [5.449, 9.722, 15.289]]}, "run_times": ["melt and quench of 2 cells with the learned potential PET-MAD, 64 runs (162 atoms): 2,382 to 5,534 s each on 4 vCPUs (AMD EPYC, Intel Xeon).", "r²SCAN relaxation, 125 runs (162 atoms): 84 to 815 s each on 16 vCPUs (AMD EPYC, Intel Xeon).", "HSE06 single point, 4 runs (162 atoms): 413 to 590 s each on 16 vCPUs (AMD EPYC)."]}